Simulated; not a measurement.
{"formula": "Ti8C2N3", "space_group": "C2/m", "property": "surface energy and work function", "of": {"face": "(0 0 1)", "terminations": ["4 Ti, with C2N2 at 1.15 Å beneath it as cut", "N, with 4 Ti at 1.28 Å beneath it as cut"]}, "method": {"name": "r²SCAN on a slab", "program": "dft", "known_error": "In our r²SCAN tests, work functions were 0.2 eV too low on average and up to 0.7 (37 faces of 16 crystals), and five elements' mean surface energies within 21% of measurement; compounds' are untested."}, "notes": ["The surface stress is rough: in our test on one face of a metal, it went from 0.8 to 1.9 N/m with the mesh and the thickness.", "The cut breaks 37.9 Ti–Ti (3.03 to 3.16 Å) and 9.5 Ti–N (2.10 to 2.11 Å) bonds per nm², for the two new faces together.", "The slab's two sides differ, so its energy and stress are their means, and any pair of numbers is in the order of the terminations.", "The slab is bare and stoichiometric. A learned potential (PET-OMat) chose its cut and starting positions, from which r²SCAN relaxed it, with its middle held. A reconstruction may have been missed, and no other thickness was tried."], "values": {"mean_surface_energy_J_per_m2": 2.5, "work_function_eV": [4.74, 4.8], "mean_tensile_surface_stress_averaged_over_directions_N_per_m": 0.7, "outer_atoms_move_out_from_slab_middle_A": [{"Ti": -0.04}, {"N": -0.17}]}, "structure": {"cell": {"a": 10.48, "b": 6.043, "c": 5.175, "beta": 109.97}, "sites": [["Ti", "4i", 0.1184, 0, 0.7433], ["Ti", "4i", 0.3772, 0, 0.2716], ["Ti", "8j", 0.1244, 0.2408, 0.2608], ["C", "4i", 0.252, 0, 0.5119], ["N", "2a", 0, 0, 0], ["N", "4h", 0, 0.2501, 0.5]], "relaxed_in": "r²SCAN", "starting_structure": "a calculated one from the Alexandria database", "slab": {"atoms": 39, "thickness_A": 14.6, "surface_cell": {"a": 6.04, "b": 6.05, "gamma": 120.0}}}, "ground_state": {"method": "r²SCAN", "program": "dft", "energy_above_hull_meV_per_atom": 30, "magnetic_order": "none"}, "notes_on_the_results": {"notes": ["Another cut of this face gives 2.52 J/m²."]}, "run_times": {"this_property": ["The learned potential PET-OMat, first guess at the structure, which DFT may not use (13 atoms): 12 s on 4 vCPUs (Intel Xeon).", "The learned potential PET-OMat, screening and relaxations of candidate slabs, 3 runs (at most 112 atoms): from 42 s (1 face) to 5.5 min (15 faces) on 16 vCPUs (AMD EPYC), summing to 7.1 min.", "r²SCAN relaxation in a fixed cell, 2 runs (24 k-points, cell with vacuum): 1.8 min (65 atoms, 6 steps) and 2.2 min (78 atoms, 5 steps) on 16 vCPUs (AMD EPYC).", "r²SCAN single point, 3 runs: from 43 s (13 atoms, 1,395 k-points) to 3.1 min (78 atoms, 54 k-points, cell with vacuum) on 16 vCPUs (AMD EPYC), summing to 5.2 min.", "r²SCAN single point (26 atoms, 756 k-points): 6 s on one H100 GPU.", "r²SCAN relaxation in a fixed cell, 2 runs (cell with vacuum, 5 steps): 39 s (26 atoms, 42 k-points) and 71 s (39 atoms, 36 k-points) on 16 vCPUs (Intel Xeon).", "r²SCAN single point, 2 runs (cell with vacuum): 51 s (26 atoms, 99 k-points) and 1.7 min (39 atoms, 81 k-points) on 16 vCPUs (Intel Xeon).", "r²SCAN single point, 2 runs (13 atoms): 62 s (1,134 k-points) and 4.3 min (1,287 k-points) on 4 vCPUs (Intel Xeon).", "Together these used 5.9 vCPU-hours and 6 s of an H100.", "These runs were for 4 cuts of its faces together."]}}